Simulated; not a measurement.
{"formula": "Y2Sc3Pt4", "space_group": "P2_1/c", "property": "plasma frequency and Fermi velocity", "method": {"name": "r²SCAN", "program": "The DFT code and BoltzTraP2 26.3.1", "known_error": "In our tests on 28 metals, its plasma frequencies missed the measured ones by 13% in the median and were mostly too high, most of all in the magnets Fe and FeSn, at 1.7 and 2.6 times the measured."}, "notes": ["BoltzTraP2 interpolated the bands from 3332 irreducible k-points. The sums over the Fermi surface are at 300 K, without spin–orbit coupling. The plasma frequency is Drude's, unscreened. All electrons are taken to have one mean free path λ, which isn't calculated. Correlations that make electrons heavier are left out."], "structure": {"cell": {"a": 7.252, "b": 7.311, "c": 7.472, "beta": 110.54}, "sites": [["Y", "4e", 0.3084, 0.1753, 0.431], ["Sc", "2a", 0, 0, 0], ["Sc", "4e", 0.2514, 0.6624, 0.2526], ["Pt", "4e", -0.0005, 0.6382, 0.8704], ["Pt", "4e", 0.4139, 0.5443, 0.6453]], "relaxed_in": "r²SCAN", "starting_structure": "a calculated one from the Alexandria database"}, "values": {"plasma_frequency_eV": 2.2, "rms_fermi_velocity_1e5_m_per_s": 2.36, "resistivity_times_mean_free_path_1e-16_ohm_m2": 26.6, "lowest_plasma_frequency_eV": 1.98, "highest_plasma_frequency_eV": 2.39, "resistivity_times_mean_free_path_along_best_axis_1e-16_ohm_m2": 24.7, "resistivity_times_mean_free_path_along_worst_axis_1e-16_ohm_m2": 30.9}, "ground_state": {"method": "r²SCAN", "program": "dft", "energy_above_hull_meV_per_atom": 0, "magnetic_order": "none"}, "notes_on_the_results": {"notes": ["The plasma frequency is 2.39 eV along b, 2.23 at 8° from [101] and 1.98 at 10° from [10−1], with a root mean square of 2.20. On their own k-mesh, these sums have 0.69 states per eV and atom at the Fermi level.", "The resistivity times λ is 24.7 × 10⁻¹⁶ Ω m² along b, 25.1 at 6° from [101] and 30.9 at 8° from [10−1], with a harmonic mean of 26.6."]}, "run_times": {"this_property": ["r²SCAN single point with band energies, 14 runs (18 atoms, 150 k-points): from 24 s (bands at 65 k-points) to 1.9 min (bands at 666 k-points) on 16 vCPUs, summing to 14 min.", "BoltzTraP2, band interpolation and Boltzmann transport, 4 runs (18 atoms): from 2 s (10 bands, 65 irreducible k-points) to 10 s (11 bands, 1,210 irreducible k-points) on 4 vCPUs (AMD EPYC), summing to 18 s.", "BoltzTraP2, band interpolation and Boltzmann transport (18 atoms, 11 bands, 3,332 irreducible k-points): 23 s on 32 vCPUs (AMD EPYC).", "Together these used 3.9 vCPU-hours."]}}